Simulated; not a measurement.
{"formula": "RbInO2", "space_group": "R-3m", "property": "effective masses", "method": {"name": "r²SCAN without spin–orbit coupling or phonons, as the bare bands' conductivity masses, averaged over each edge's carriers at 300 K", "program": "The DFT code and BoltzTraP2 26.3.1", "known_error": "In our tests against HSE06 with spin–orbit coupling, r²SCAN's mean masses were 8% off for the electrons of 12 semiconductors and 13% off for the holes of nine, which were mostly too light."}, "notes": ["A carrier's mass is the harmonic mean over directions.", "The distance to the next band is the least at one k-point, among the states within 0.1 eV of the edge.", "Coordinates of k are in the reciprocal axes of the conventional cell.", "The remaining notes are on the crystal's structure and ground state.", "The gap in r²SCAN is typically 20 to 30% too narrow, by our tests."], "values": {"electron_mass_mₑ": 0.31, "electron_masses_by_direction_mₑ": {"in the ab plane": 0.29, "along c": 0.37}, "electron_density_of_states_mass_mₑ": 0.31, "effective_density_of_conduction_states_at_300_K_per_cm3": 4.3e+18, "conduction_bottom_at": "Γ", "distance_to_the_next_conduction_band_eV": 2.88, "hole_mass_mₑ": 2.5, "hole_masses_by_direction_mₑ": {"in the ab plane": 2.2, "along c": 3.1}, "hole_density_of_states_mass_mₑ": 12, "effective_density_of_valence_states_at_300_K_per_cm3": 1e+21, "valence_top_at": "zone-boundary point k = (0.5, 0, 0.5)", "distance_to_the_next_valence_band_eV": 0.0}, "structure": {"cell": {"a": 3.346, "c": 19.199}, "sites": [["Rb", "3a", 0, 0, 0], ["In", "3b", 0, 0, 0.5], ["O", "6c", 0, 0, 0.225]], "relaxed_in": "r²SCAN", "starting_structure": "a calculated one, made by putting other elements into a structure from the Materials Project or the Crystallography Open Database and relaxing it with the learned potential PET-OMat"}, "ground_state": {"method": "r²SCAN", "program": "dft", "energy_above_hull_meV_per_atom": 0, "magnetic_order": "none"}, "run_times": {"this_property": ["r²SCAN single point with band energies, 6 runs (4 atoms, 196 k-points): from 6 s (bands at 1 k-point) to 12 s (bands at 320 k-points) on 4 vCPUs (Intel Xeon), summing to 52 s.", "BoltzTraP2, band interpolation and Boltzmann transport (4 atoms, 4 bands, 618 irreducible k-points): 15 s on 4 vCPUs (AMD EPYC).", "Together these used 4.5 vCPU-minutes."]}}